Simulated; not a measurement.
{"formula": "Rb3Pb2Br5Cl2", "space_group": "I4/mmm", "property": "spin–orbit splittings at the band edges", "method": {"name": "r²SCAN with spin–orbit coupling", "program": "dft", "known_error": "In our tests on 11 semiconductors with no atom heavier than tellurium, r²SCAN's split-off energies were typically 5% under the measured ones (in Carrier and Wei, arXiv:cond-mat/0403409), while its gaps are usually too narrow, and its spin splittings have had only one test against measurement (Sakano et al., arXiv:1205.3005)."}, "notes": ["The bands, and so the gap, were made self-consistent with spin–orbit coupling, with no atom moved.", "The crystal has an inversion, which with time reversal keeps every level twofold, so no band's spins are split.", "Coordinates of k are in the reciprocal axes of the conventional cell.", "The remaining notes are on the crystal's structure and ground state.", "Without spin–orbit coupling, the gap in r²SCAN+rVV10 of a halide of Tl or Pb is typically about 10% too narrow.", "With spin–orbit coupling a gap in r²SCAN+rVV10 is usually too narrow, so it needn't be nearer the real one than the gap without."], "structure": {"cell": {"a": 5.866, "c": 27.849}, "sites": [["Rb", "2a", 0, 0, 0], ["Rb", "4e", 0, 0, 0.1801], ["Pb", "4e", 0, 0, 0.3919], ["Br", "2b", 0, 0, 0.5], ["Br", "8g", 0, 0.5, 0.1013], ["Cl", "4e", 0, 0, 0.293]], "relaxed_in": "r²SCAN+rVV10", "starting_structure": "a calculated one from the Alexandria database"}, "values": {"r²SCAN_gap_without_the_coupling_eV": 2.37, "r²SCAN_gap_with_the_coupling_eV": 1.4, "valence_top_at": "zone-boundary point k = (0.5, 0.5, 0)", "conduction_bottom_at": "zone-boundary point k = (0.5, 0.5, 0)", "valence_spin_splitting_meV": 0, "valence_spin_splitting_coefficient_α_eV_Å": 0, "conduction_spin_splitting_meV": 0, "conduction_spin_splitting_coefficient_α_eV_Å": 0}, "ground_state": {"method": "r²SCAN+rVV10", "program": "dft", "energy_above_hull_meV_per_atom": 87, "magnetic_order": "none"}, "notes_on_the_results": {"notes": ["Without the coupling, neither edge is a threefold level that lies clear of the other bands, so no split-off energy is given."]}, "run_times": {"this_property": ["r²SCAN single point, 2 runs (12 atoms): 12 s (25 k-points) and 25 s (100 k-points) on 4 vCPUs (Intel Xeon).", "r²SCAN single point with band energies, 2 runs (12 atoms, 25 k-points): 17 s (bands at 8 k-points) and 28 s (bands at 26 k-points) on 4 vCPUs (Intel Xeon).", "r²SCAN+SOC single point with band energies (12 atoms, 25 k-points, with a search for the band edges over many further k-points): 17 s on 16 vCPUs (Intel Xeon).", "Together these used 10 vCPU-minutes."]}}